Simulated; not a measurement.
{"formula": "Ba3Nb2O7", "space_group": "I4/mmm", "property": "optical response and colour of a metal", "method": {"name": "r²SCAN", "program": "dft", "known_error": "In our tests on 21 metals, its reflectance near 633 nm missed the measured one by 4 percentage points in the median, but by 19 to 28 in copper, TiN and AuAl₂, and in an earlier test by 38 in VN."}, "notes": ["The spectrum is that of independent particles, without local fields or spin–orbit coupling. The free electrons' damping isn't calculated, but taken as 0.1 eV. The transitions between bands are smeared by 0.1 eV, and their lifetimes, which would smooth peaks and dips, are left out.", "A reflectance is a flat surface's at normal incidence, and the colour is that of its mirror reflection in daylight. They and ε are means over polarisations. The film is free-standing and has that mean ε, and the sunlight is AM1.5G. The sphere is far smaller than the wavelength, and a value for a range is a mean over photon energy. The dip is the lowest clear local minimum from 390 to 750 nm, and its place is only rough.", "Correlation, which makes the electrons of a narrow d band heavier, is left out, so the real plasma energies are probably lower.", "The lowest plasmon is taken as the first energy at which ε₁ rises through zero with an ε₂ under 2, or under 5 if that zero is sharp. The strongest peak of energy loss can lie far higher."], "values": {"unscreened_plasma_energy_of_free_electrons_eV": 3.3, "least_unscreened_plasma_energy_over_polarisations_eV": 0.95, "polarisation_of_plasmon_and_onset": "across c", "lowest_plasmon_eV": 1.96, "interband_onset_eV": null, "width_of_clear_window_above_plasmon_eV": 2.36, "reflectance_percent": {"450 nm": 7, "550 nm": 1, "633 nm": 19, "650 nm": 49}, "permittivity_at_633_nm": {"ε1": 0.07, "ε2": 0.34}, "dip_in_reflectance": {"wavelength_nm": 570, "reflectance_percent": 1}, "interband_ε2": {"0.5 eV": 3.3, "0.75 eV": 7.4, "1 eV": 16, "1.25 eV": 4.2, "1.5 eV": 0.96, "2 eV": 0.18, "3 eV": 0.56, "5 eV": 3.0}, "colour_CIELAB": {"L*": 24, "a*": 43, "b*": -14, "C*": 45}, "sunlight_absorbed_by_an_opaque_piece_percent": 52, "daylight_through_a_10_nm_film_percent": 97, "width_of_hyperbolic_range_eV": 0.51, "absorption_of_a_small_sphere_in_water_um2_per_um3": {"400 to 700 nm": 4.3, "700 to 1350 nm": 40}, "mean_interband_ε2_from_800_to_2500_nm": 7.1}, "structure": {"cell": {"a": 4.093, "c": 21.657}, "sites": [["Ba", "2a", 0, 0, 0], ["Ba", "4e", 0, 0, 0.1857], ["Nb", "4e", 0, 0, 0.405], ["O", "2b", 0, 0, 0.5], ["O", "4e", 0, 0, 0.3095], ["O", "8g", 0, 0.5, 0.095]], "relaxed_in": "r²SCAN", "starting_structure": "a calculated one, made by putting other elements into a structure from the Materials Project or the Crystallography Open Database and relaxing it with the learned potential PET-OMat"}, "ground_state": {"method": "r²SCAN", "program": "dft", "energy_above_hull_meV_per_atom": 0, "magnetic_order": "none"}, "notes_on_the_results": {"notes": ["The free electrons' plasma energy is 3.30 eV (4.0 across c and 0.9 along c). The plasmon is given for light polarised across c, where the crystal conducts best. With the transitions between bands, the lowest plasmon lies at 1.96 eV, where that polarisation's ε₁ rises through zero and ε₂, with the free electrons' part, is 0.48. By axis, the lowest plasmons are: 1.96 eV across c and 1.93 eV (a zero at 0.19 eV is too damped) along c.", "Up to 8 eV, the mean ε₂ of the transitions between bands has local peaks of 16 at 1.0 eV, 0.54 at 2.9 eV and 4.8 at 5.8 eV. For light polarised across c, the ε₂ of the transitions between bands is already over 1 at 0.3 eV, the lowest energy that is looked at, so no onset is given. But it falls under 1 higher up. Counting only energies below 5 eV, it stays there longest from 1.63 eV, and that stretch ends at 4.31 eV. It stays under 1 from the plasmon up to 4.31 eV, which is a clear window of 2.36 eV.", "At 633 nm, depending on the polarisation, it reflects 20% across c and 16% along c, a contrast of 4 points.", "Between 0.5 and 5 eV, a small sphere of it in water absorbs with its most prominent peak at 1.63 eV, where its cross-section for each volume is 604 μm² per μm³ and ε is −3.5 + 0.10i for the polarisation that absorbs most. The sphere's plasmon needs ε₁ near −3.5 and a small ε₂.", "From 0.3 eV, the lowest energy that is looked at, to 0.81 eV the crystal is hyperbolic: ε₁ is negative for one polarisation and positive for another, and in both larger in size than ε₂. The loss matters least at 0.46 eV, where ε is −69 + 17i across c and 23 + 5.7i along c. Its upper end is set by the positive ε₁, and just beyond it ε is 27 + 27i along c."]}, "run_times": {"this_property": ["r²SCAN single point with independent-particle optics (12 atoms, 324 k-points, 81 empty bands): 23 min on 4 vCPUs (AMD EPYC)."]}}